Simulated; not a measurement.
{"formula": "Sc7Pd2Se2", "space_group": "Imm2", "property": "surface energy and work function", "of": {"face": "(0 1 0)", "termination": "half a plane of ScSe2, with Sc at 1.71 Å beneath it as cut"}, "method": {"name": "r²SCAN on a slab", "program": "dft", "known_error": "In our r²SCAN tests, work functions were 0.2 eV too low on average and up to 0.7 (37 faces of 16 crystals), and five elements' mean surface energies within 21% of measurement; compounds' are untested."}, "notes": ["The surface stress is rough: in our test on one face of a metal, it went from 0.8 to 1.9 N/m with the mesh and the thickness.", "The cut leaves half of one plane on each side, and a face that ends in a whole plane can have very different values.", "The cut breaks 18.6 Sc–Se (2.77 to 2.83 Å), 15.5 Sc–Sc (3.31 to 3.43 Å) and 3.1 Sc–Pd (3.43 Å) bonds per nm², for the two new faces together.", "The slab is bare and stoichiometric. A learned potential (PET-OMat) chose its cut and starting positions, from which r²SCAN relaxed it. A reconstruction may have been missed, and no other thickness was tried."], "values": {"surface_energy_J_per_m2": 1.03, "work_function_eV": 3.52, "tensile_surface_stress_averaged_over_directions_N_per_m": 0.4, "outer_atoms_move_out_from_slab_middle_A": {"Se": {"least": -0.08, "greatest": 0.07}, "Sc": -0.29}}, "structure": {"cell": {"a": 3.669, "b": 14.144, "c": 8.776}, "sites": [["Sc", "2a", 0, 0, 0], ["Sc", "4d", 0, 0.1206, 0.4053], ["Sc", "4d", 0, 0.3198, 0.6203], ["Sc", "4d", 0, 0.3645, 0.2527], ["Pd", "4d", 0, 0.238, 0.9253], ["Se", "2a", 0, 0, 0.6548], ["Se", "2b", 0, 0.5, 0.754]], "relaxed_in": "r²SCAN", "starting_structure": "a calculated one, made by putting other elements into a structure from the Materials Project or the Crystallography Open Database and relaxing it with the learned potential PET-OMat", "slab": {"atoms": 44, "thickness_A": 14.1, "surface_cell": {"a": 3.67, "b": 17.55, "gamma": 90.0}}}, "ground_state": {"method": "r²SCAN", "program": "dft", "energy_above_hull_meV_per_atom": 10, "magnetic_order": "none"}, "notes_on_the_results": {"notes": ["Another cut of this face gives 1.06 J/m², as the mean of its two sides."]}, "run_times": {"this_property": ["The learned potential PET-OMat, first guess at the structure, which DFT may not use (11 atoms): 12 s on 4 vCPUs (AMD EPYC).", "The learned potential PET-OMat, screening and relaxations of candidate slabs, 3 runs (at most 112 atoms): from 32 s (1 face) to 3.9 min (15 faces) on 16 vCPUs, summing to 5.3 min.", "r²SCAN relaxation in a fixed cell, 4 runs (cell with vacuum): from 41 s (22 atoms, 50 k-points, 6 steps) to 3.1 min (66 atoms, 15 k-points, 5 steps) on 16 vCPUs, summing to 6.2 min.", "r²SCAN single point, 8 runs: from 58 s (11 atoms, 945 k-points) to 5.3 min (22 atoms, 600 k-points) on 16 vCPUs, summing to 19 min.", "Together these used 8.3 vCPU-hours.", "These runs were for 4 cuts of its faces together."]}}